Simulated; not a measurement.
{"formula": "MgCu4Zn", "space_group": "F-43m", "property": "orbital make-up of the electronic states", "method": {"name": "r²SCAN, with Löwdin's projections of the states", "program": "our DFT code", "known_error": "In our tests on 61 crystals, our DFT code and VASP agreed within 0.05 eV on a centre and 1 point on a share nine times in ten, but another choice of orbitals often changes a share by 10 to 60% of itself, and typically moves a centre by 0.1 eV, or by 0.3 for an early metal's d and 0.7 for a metal's p."}, "notes": ["Our DFT code projects the states on free atoms' orbitals, made orthogonal by Löwdin's method, and our own script averages over energy, so counts and shares are approximate.", "A shell's centre is the mean energy of the middle 80% of its filled states, over all its element's atoms, and its marks are the means around their 10% and 90% points. Its count includes its share of the bonds, so a formally empty shell has one too.", "In our tests against measurement (in arXiv:1505.05245 and arXiv:2007.11150), r²SCAN put the d states of Zn and Cd 1.6 to 3.2 eV too high.", "Energies are from the Fermi level, and states are counted down to −12 eV, or −17 for Zn 3d. A shell may have gaps between its marks, so its centre is a mean and needn't be a level. Weight in a distant band can pull a mark far out, and the centre too.", "Densities of states are of both spins, and are converged to about 5%, except beside narrow peaks and in dips. Those at the Fermi level are averaged over about 0.1 eV, so beside a steep edge they take in its tail."], "caution": "Some of these results are doubtful; see the notes after them.", "values": {"filled_shells": {"Cu 3d": {"electrons_per_atom": 9.8, "centre_eV": -3.19, "lower_mark_eV": -4.5, "upper_mark_eV": -2.0}, "Zn 3d": {"electrons_per_atom": 10.0, "centre_eV": -7.5, "lower_mark_eV": -7.6, "upper_mark_eV": -7.3}}, "states_at_the_fermi_level_per_eV_per_atom": 0.37, "mean_states_per_eV_per_atom_in_ranges_from_the_fermi_level": {"−1.5 to 0 eV": 0.35, "−0.3 to 0 eV": 0.35, "0 to 0.3 eV": 0.44, "0 to 1.5 eV": 0.26}, "shares_at_the_fermi_level_percent": {"Cu 3d": 19, "the rest": 81}, "states_at_the_fermi_level_per_eV_per_atom_of_its_element": {"Cu 3d": 0.11, "Zn 3d": 0.005}}, "structure": {"cell": {"a": 6.845}, "sites": [["Mg", "4a", 0, 0, 0], ["Cu", "16e", 0.6248, 0.6248, 0.6248], ["Zn", "4c", 0.25, 0.25, 0.25]], "relaxed_in": "r²SCAN", "starting_structure": "a calculated one from the Alexandria database"}, "ground_state": {"method": "r²SCAN", "program": "our DFT code", "energy_above_hull_meV_per_atom": 50, "magnetic_order": "none"}, "notes_on_the_results": {"notes": ["Within 1.5 eV of the Fermi level the density of states, per eV and atom and averaged over about 0.1 eV, is highest (0.55) at the lower end of that range. Within 1.5 eV of the Fermi level it is lowest (0.11) at the upper end of that range.", "The rest of the states lies in shells that aren't named, such as most elements' outer s, or in no orbital, as between the atoms. At the Fermi level it is so large that the named shells are a poor description. Most metals' empty p shells aren't projected on, so their neighbours' counts and shares take in part of that weight."]}, "run_times": {"this_property": ["Our DFT code, r²SCAN single point with density of states (6 atoms, 9×9×9 k-mesh, 17×17×17 k-mesh for the density of states): 29 s on 4 vCPUs (AMD EPYC)."]}}